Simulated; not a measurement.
{"formula": "LiMg4Os2H13", "space_group": "P6_3/mmc", "property": "point defect", "of": {"defect": "Li on Mg's site", "site": ["Mg", "4f", "1/3", "2/3", 0.5525]}, "method": {"name": "DD-RSH-CAM supercell at one k-point, with the atoms held where r²SCAN left them after a search in PBEsol, and corrected for its size", "program": "VASP 6.6.1, with our DFT code for the band gap and the permittivities, and pydefect 0.10.1 for the correction"}, "notes": ["Charges from +1 to −1 were calculated, in a supercell of 160 atoms whose images lie 9.4 Å apart. There, at one mean-value k-point, away from Γ, VASP relaxed eleven defect structures with PBEsol, and then, with r²SCAN, the best at each charge that the defect held. A relaxation stops, often at its first step in the second functional, once it is predicted to gain under 4 meV more in the first or 8 meV in the second, and that gain is counted. One that runs out of steps may have up to 50 meV left. The size correction (after Kumagai and Oba) uses a static permittivity of 8.5 to 18.9 by axis. Of two sites it is on the one that is lowest at a charge of −1, by 0.01 eV in PBEsol. Its other charges were started only there, and on another site its levels may differ.", "This Li has no valence electron left to give once the defect's charge is −1, so at +1 the further holes are on the host's atoms. Only the nearest neighbours are listed, so longer bonds may be left out.", "The remaining notes are on the crystal's structure and ground state.", "The gap in r²SCAN is typically 20 to 30% too narrow, by our tests.", "With spin–orbit coupling a gap in r²SCAN is usually too narrow, so it needn't be nearer the real one than the gap without."], "structure": {"cell": {"a": 4.696, "c": 18.359}, "sites": [["Li", "2c", "1/3", "2/3", 0.25], ["Mg", "4e", 0, 0, 0.1493], ["Mg", "4f", "1/3", "2/3", 0.5525], ["Os", "4f", "1/3", "2/3", 0.1046], ["H", "2b", 0, 0, 0.25], ["H", "12k", 0.1648, 0.3296, 0.0514], ["H", "12k", 0.4992, 0.9984, 0.1604]], "relaxed_in": "r²SCAN", "starting_structure": "a calculated one from the Materials Project"}, "values": {"host_band_gap_eV": 5.81, "stable_charges": [1, -1], "transition_levels": [{"charges": "+1/-1", "above_valence_band_eV": 2.11, "below_conduction_band_eV": 3.69}]}, "ground_state": {"method": "r²SCAN", "program": "our DFT code", "energy_above_hull_meV_per_atom": 0, "magnetic_order": "none"}, "notes_on_the_results": {"notes": ["VASP then ran DD-RSH-CAM on four of the defect's structures and on the perfect cell, with the atoms held. Those are the states that were stable in r²SCAN or might become so, and the hybrid hasn't tested any other charge. The valence-band top is the perfect cell's highest level, moved by r²SCAN's step from its k-point to the true top, and the gap of 5.8 eV is DD-RSH-CAM's by our DFT code. These values leave out spin–orbit coupling, which narrows the ground state's gap by 0.13 eV. DD-RSH-CAM's share of exact exchange falls from 100% at short range to 24% at long range, which is the inverse of the crystal's electronic permittivity, and is half way between at 0.4 Å. Where a band edge is made of d levels whose shell isn't full, DD-RSH-CAM's gap can be far too wide: by 1 to 3 eV in the monoxides from MnO to NiO (Liu et al., 2020, J. Phys.: Condens. Matter 32, 015502). In our tests it is 0.7 eV too wide in TiO₂, whose shell is empty, and in LiCoO₂, whose cobalt has no moment, it is 6.5 eV where HSE06 gives 4.2.", "As the Fermi level rises through the gap, the defect's charge goes from +1 to −1. (+1/−1) lies 2.11 eV above the valence-band top and 3.69 eV below the conduction-band bottom. It takes more than one electron at once (negative U), and there the charge 0 lies 0.33 eV higher.", "Counting from the valence-band top, the study from r²SCAN's energies, in HSE06's gap of 4.6 eV, has (+1/−1) at 1.42 eV. That puts (+1/−1) 3.17 eV below HSE06's conduction-band bottom.", "At a charge of −1, it has 12 H at 2.28 to 2.40 Å, where Mg had 12 H at 2.35 to 2.40 Å. At a charge of +1, it has 9 H at 2.01 to 2.37 Å, where Mg had 12 H at 2.35 to 2.40 Å (of which 3 H are now 2.86 to 3.03 Å away), and lies 0.4 Å off the site, and one H atom has moved 1.8 Å off its site."], "on_the_method": {"known_error": "This sort of defect wasn't checked systematically, but donors' levels deeper than 0.1 eV were 0.4 eV from measured ones on average, and anion vacancies' 0.2 eV."}}, "run_times": {"this_property": ["Our DFT code, r²SCAN DFPT permittivity and Born charges with their ground state (40 atoms, 50 k-points, further k-points of its own for the field's response): 14 s on 16 vCPUs (AMD EPYC).", "Our DFT code, RPA@r²SCAN dielectric matrix at one q-point with its ground state (40 atoms, 4 k-points, 1,463 empty bands, 150 eV screening cutoff): 37 s on 16 vCPUs (AMD EPYC).", "Our DFT code, DD-RSH-CAM single point (40 atoms, 16 k-points): 41 s on 16 vCPUs (AMD EPYC).", "Our DFT code, DD-RSH-CAM's screened stand-in single point with band energies (40 atoms, 16 k-points, bands at 1 k-point): 40 s on 16 vCPUs (AMD EPYC).", "Our DFT code, HSE06 single point with band energies (40 atoms, 16 k-points, bands at 1 k-point): 35 s on 16 vCPUs (AMD EPYC).", "Our DFT code, r²SCAN single point with band energies (40 atoms, 72 k-points, bands at 4 k-points): 14 s on 4 vCPUs (AMD EPYC).", "Our DFT code, r²SCAN DFPT Γ-point phonons, permittivity and Born charges with their ground state (40 atoms, 50 k-points, further k-points of its own for the field's response): 68 s on 16 vCPUs (AMD EPYC).", "pydefect, finite-size charge corrections, 23 runs: 2 to 11 s each on 4 vCPUs (AMD EPYC), summing to 69 s.", "Its runs, timed or not, include those on the perfect crystal, and the semilocal search for the defect's structures."]}}